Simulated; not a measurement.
{"material": "amorphous SiO₂/largely crystalline HfO₂ with an oxide layer of 75% Dy and 25% Ge", "family": "dipole layers between amorphous silica and largely crystalline hafnia", "design": {"dopant": "Ge", "codopant": "Dy", "share": 75}, "added_cations_1e14_per_cm2": {"Dy": 5.44, "Ge": 1.81}, "method": "Learned potentials made this structure. NEP89 quenched the two films, and PET-MAD relaxed them, and then, with every mass set to 25 u, melted the middle of the stack at 5000 K, held it at 3200 K for 4.5 ps, cooled it to 1400 K in 9 ps and then to 100 K, and relaxed it. r²SCAN in our DFT code at 500 eV (PAW, Γ point, dipole correction) then relaxed it for up to 12 steps, towards 0.12 eV/Å. Atoms tagged 0 stayed where the potentials put them, and those tagged 2 moved as one body. The undoped stacks' and crystalline oxides' values were calculated beforehand in our DFT code, with the same PAW files. A threshold shift is the vacuum step of a blank, which is the same stack with a layer of HfO₂, less this stack's. The learned potential is poor for open 4f shells, so it melted Y in place of Dy, and only the DFT relaxation tells the two apart. There Dy is trivalent, with its 4f electrons held in the core, so their levels are left out of the gap.", "check_against_measurements": "This method missed its check: for six elements, differences between mean shifts were 0.32 V off, where 0.25 was allowed and predicting no change gives 0.44. That supports a large change's direction, and not its size. The other quantities are unchecked. Measured with Dy alone, in other stacks: about −0.25 V from a 1 nm cap, of which an unknown share reached the interface (Van Elshocht et al., Journal of Vacuum Science and Technology B 27, 209, 2009). No measured shift was compared for Ge.", "limits": "There is no silicon channel, gate metal or fixed charge, and the layer was put at the interface by hand. The potentials have no explicit long-range electrostatics. PET-MAD's energies favour large dipoles more than r²SCAN's do, so it probably exaggerates differences between layers. The slab's free faces can set its gap. The melt's height is fixed by an assumed volume for each oxide, which the added thickness mostly repeats.", "note": "This is one small glass. Its step scatters from glass to glass by 0.6 to 1.2 V, depending on the layer, so only the mean of many is a prediction. A state's shares are as our DFT code divides it among the atoms, and another division would give other shares.", "caution": "Some of these results are doubtful; see the notes after them.", "zero_of_the_shifts": "The blank only adds HfO₂ to HfO₂, which should shift nothing, yet its vacuum step lies 0.26 ± 0.05 V from that of the stack with no layer, for an unknown cause. So the zero of these shifts is unsure by about that much, and those from the blank were mostly more negative than the measured ones.", "threshold_shift_of_all_cells_V": {"mean": -0.312, "standard_error": 0.073, "cells": 125, "mean_from_the_stack_with_no_layer": -0.043}, "r2SCAN": {"vacuum_step_hafnia_less_silica_eV": -0.924, "slab_gap_eV": 3.654, "highest_filled_state_shares": {"Si": 0.02, "O": 0.94, "Hf": 0.02, "Dy": 0.02, "Ge": 0.0}, "lowest_empty_state_shares": {"Si": 0.06, "O": 0.58, "Hf": 0.07, "Dy": 0.12, "Ge": 0.17}, "threshold_shift_V": -0.871, "largest_force_left_eV_per_angstrom": 0.104, "dopants": {"Dy": {"effective_coordination_number": 4.65, "oxygen_bond_angstrom": 2.214, "share_of_its_oxygens_on_Si": 0.36, "share_of_its_oxygens_on_Hf": 0.56}, "Ge": {"effective_coordination_number": 3.93, "oxygen_bond_angstrom": 1.784, "share_of_its_oxygens_on_Si": 0.14, "share_of_its_oxygens_on_Hf": 0.43}}, "Si_O_Si_bridges": 44, "oxygens_on_one_Si": 8, "O_O_bonds": 0}, "structure_from_the_learned_potentials": {"cell_angstrom": [10.5, 10.5, 29.0], "elements": "Si O O Si O O Si O O O O O O O O O O O Si Si O Si O O O O Si Si O O Si O O Si Si O Si O Si Si O O O O Si Si O O O O O O O Si Si O O O Si Si Si O O Si O O O Si O O O Si O O O O Hf O O O O Hf O O O O Hf O O O O O O Hf O Hf O O Hf O O O O Hf Hf Hf Hf Hf O Hf Hf Hf Hf O Hf Hf Hf O Hf O O O O Hf O Hf O O O O O O O O O O Hf O O Hf O Hf O O Dy O O O O Dy O O O Dy O O Ge O Dy O Ge O Dy Dy O", "tags": "001001101000110110010000100110111011001001111000011011011100100101110101111211211112112222121222212212221121211121221122111221112212122211222112111111111111111111111", "positions_angstrom": [[9.808, 4.388, 5.941], [6.827, 3.411, 7.734], [9.91, 6.508, 14.601], [0.954, 9.727, 6.388], [6.502, 7.398, 5.392], [5.042, 6.696, 9.781], [2.967, 4.467, 9.074], [2.878, 5.903, 8.297], [8.526, 7.865, 9.702], [0.759, 0.532, 5.402], [5.803, 4.938, 5.944], [9.678, 7.114, 7.396], [5.465, 5.808, 12.195], [5.906, 9.73, 10.61], [9.866, 4.404, 7.555], [2.983, 8.178, 9.438], [1.235, 1.914, 13.882], [4.779, 7.23, 7.229], [6.358, 0.833, 6.376], [8.423, 0.366, 12.529], [8.28, 4.0, 5.546], [10.03, 7.358, 5.833], [0.396, 3.266, 5.448], [7.738, 0.859, 7.275], [6.071, 4.272, 10.206], [0.888, 8.255, 5.707], [6.811, 3.658, 6.138], [9.443, 9.179, 10.273], [2.586, 10.114, 11.181], [4.859, 0.7, 7.092], [0.05, 4.292, 9.004], [2.419, 7.953, 12.256], [4.44, 1.394, 11.383], [3.263, 0.778, 7.526], [5.813, 3.227, 8.988], [3.427, 4.789, 10.624], [3.914, 7.117, 8.572], [10.159, 9.804, 7.41], [5.905, 0.814, 10.857], [6.037, 6.415, 6.587], [4.265, 3.652, 8.553], [0.22, 3.792, 12.348], [6.095, 1.731, 9.504], [1.57, 3.698, 8.844], [4.965, 5.327, 10.772], [0.844, 1.93, 6.253], [7.196, 6.24, 7.746], [6.655, 10.052, 5.395], [10.175, 5.834, 5.266], [9.782, 1.236, 12.289], [0.297, 5.555, 10.067], [2.39, 1.992, 6.816], [0.501, 8.728, 10.392], [2.982, 1.092, 10.732], [7.415, 8.677, 5.789], [8.667, 9.428, 11.669], [9.484, 3.617, 10.071], [3.134, 1.035, 9.11], [9.21, 0.554, 7.922], [8.287, 7.394, 8.164], [0.625, 2.201, 12.454], [6.299, 2.237, 5.531], [8.869, 8.301, 5.145], [2.109, 8.655, 10.772], [10.222, 1.77, 7.453], [9.066, 5.796, 12.038], [7.13, 1.159, 11.894], [8.658, 6.101, 13.649], [7.6, 8.695, 7.432], [9.131, 0.079, 9.473], [2.43, 9.941, 7.056], [9.967, 4.718, 11.266], [7.469, 0.241, 17.839], [5.044, 8.632, 13.211], [6.239, 5.375, 20.216], [6.253, 9.034, 23.844], [8.152, 6.666, 19.757], [4.449, 2.74, 14.035], [2.755, 9.037, 23.846], [9.674, 7.859, 19.546], [0.85, 0.605, 17.887], [9.796, 4.032, 18.404], [8.097, 2.746, 17.958], [4.5, 6.631, 21.841], [6.218, 0.164, 20.189], [4.58, 0.402, 18.149], [4.498, 2.633, 23.418], [9.751, 6.595, 23.802], [1.002, 9.356, 22.032], [2.752, 3.782, 23.855], [1.581, 7.92, 17.869], [6.249, 1.34, 23.788], [2.812, 5.321, 16.458], [2.752, 10.471, 22.312], [0.994, 1.386, 21.833], [6.254, 10.472, 22.316], [4.498, 1.381, 21.832], [8.842, 1.83, 15.414], [9.753, 10.475, 22.318], [9.753, 9.039, 23.85], [0.378, 5.689, 17.913], [4.503, 9.354, 22.026], [8.002, 1.384, 21.836], [4.503, 7.887, 23.422], [0.777, 1.432, 19.727], [6.319, 4.118, 18.311], [0.999, 2.633, 23.422], [7.215, 1.696, 16.319], [6.246, 3.782, 23.845], [2.528, 3.531, 17.364], [8.027, 1.363, 19.625], [0.869, 6.794, 19.482], [8.004, 7.888, 23.423], [2.694, 0.476, 20.062], [6.25, 5.222, 22.321], [2.75, 5.223, 22.328], [4.633, 6.672, 19.751], [5.404, 6.305, 15.083], [1.002, 7.89, 23.427], [9.75, 1.343, 23.793], [2.765, 5.946, 20.067], [9.836, 5.339, 20.195], [4.108, 8.337, 18.783], [9.752, 5.225, 22.329], [8.005, 6.634, 21.84], [4.293, 6.865, 16.443], [9.66, 0.199, 20.207], [6.362, 2.662, 19.776], [8.002, 4.108, 22.035], [8.006, 9.356, 22.03], [4.206, 3.208, 18.544], [2.752, 6.594, 23.799], [9.621, 2.664, 19.882], [2.748, 1.34, 23.783], [1.001, 4.109, 22.04], [6.255, 6.592, 23.793], [5.961, 9.433, 18.417], [7.878, 4.792, 14.133], [4.497, 4.105, 22.03], [8.0, 2.636, 23.422], [9.749, 3.784, 23.855], [4.602, 1.61, 19.722], [2.9, 1.821, 16.249], [0.998, 6.636, 21.845], [2.61, 9.852, 18.007], [8.058, 5.295, 18.24], [2.862, 7.796, 15.101], [5.64, 0.622, 15.408], [6.554, 7.893, 19.555], [6.452, 7.884, 11.567], [8.032, 10.283, 13.965], [5.064, 5.774, 17.975], [1.488, 3.222, 19.074], [0.99, 6.601, 16.031], [7.627, 7.392, 13.442], [5.656, 8.476, 16.662], [4.05, 1.326, 14.902], [6.162, 3.447, 16.38], [0.387, 1.521, 15.759], [0.489, 3.406, 16.766], [3.336, 8.723, 13.629], [3.12, 10.357, 14.33], [5.821, 4.439, 14.155], [6.602, 8.88, 14.725], [1.75, 2.001, 11.252]]}, "structure_after_r2SCAN": {"cell_angstrom": [10.5, 10.5, 29.0], "elements": "Si O O Si O O Si O O O O O O O O O O O Si Si O Si O O O O Si Si O O Si O O Si Si O Si O Si Si O O O O Si Si O O O O O O O Si Si O O O Si Si Si O O Si O O O Si O O O Si O O O O Hf O O O O Hf O O O O Hf O O O O O O Hf O Hf O O Hf O O O O Hf Hf Hf Hf Hf O Hf Hf Hf Hf O Hf Hf Hf O Hf O O O O Hf O Hf O O O O O O O O O O Hf O O Hf O Hf O O Dy O O O O Dy O O O Dy O O Ge O Dy O Ge O Dy Dy O", "tags": "001001101000110110010000100110111011001001111000011011011100100101110101111211211112112222121222212212221121211121221122111221112212122211222112111111111111111111111", "positions_angstrom": [[9.808, 4.388, 5.941], [6.827, 3.411, 7.734], [9.864, 6.719, 14.389], [0.954, 9.727, 6.388], [6.502, 7.398, 5.392], [5.032, 6.694, 9.752], [2.96, 4.465, 9.066], [2.878, 5.903, 8.297], [8.49, 7.878, 9.704], [0.759, 0.532, 5.402], [5.803, 4.938, 5.944], [9.678, 7.114, 7.396], [5.45, 5.868, 12.133], [5.948, 9.72, 10.453], [9.866, 4.404, 7.555], [2.987, 8.212, 9.379], [1.199, 2.029, 13.8], [4.779, 7.23, 7.229], [6.358, 0.833, 6.376], [8.511, 0.426, 12.496], [8.28, 4.0, 5.546], [10.03, 7.358, 5.833], [0.396, 3.266, 5.448], [7.738, 0.859, 7.275], [6.073, 4.295, 10.192], [0.888, 8.255, 5.707], [6.811, 3.658, 6.138], [9.436, 9.175, 10.255], [2.415, 10.155, 11.091], [4.859, 0.7, 7.092], [0.049, 4.311, 8.993], [2.44, 7.965, 12.143], [4.438, 1.272, 11.379], [3.263, 0.778, 7.526], [5.815, 3.238, 8.988], [3.416, 4.792, 10.612], [3.914, 7.117, 8.572], [10.159, 9.804, 7.41], [5.917, 0.773, 10.823], [6.037, 6.415, 6.587], [4.265, 3.652, 8.553], [0.243, 3.918, 12.269], [6.105, 1.757, 9.526], [1.56, 3.708, 8.834], [4.948, 5.333, 10.742], [0.844, 1.93, 6.253], [7.196, 6.24, 7.746], [6.655, 10.052, 5.395], [10.175, 5.834, 5.266], [9.796, 1.371, 12.152], [0.276, 5.61, 10.006], [2.39, 1.992, 6.816], [0.471, 8.662, 10.296], [2.97, 1.098, 10.711], [7.415, 8.677, 5.789], [8.753, 9.478, 11.676], [9.462, 3.666, 10.05], [3.16, 1.058, 9.098], [9.21, 0.554, 7.922], [8.287, 7.394, 8.164], [0.643, 2.327, 12.356], [6.299, 2.237, 5.531], [8.869, 8.301, 5.145], [2.068, 8.659, 10.685], [10.222, 1.77, 7.453], [8.977, 5.876, 11.924], [7.108, 1.077, 11.92], [8.584, 6.253, 13.529], [7.6, 8.695, 7.432], [9.123, 0.079, 9.464], [2.43, 9.941, 7.056], [9.925, 4.807, 11.208], [7.351, 0.326, 17.518], [5.019, 8.76, 13.033], [6.044, 5.464, 19.904], [6.069, 9.144, 23.517], [7.946, 6.769, 19.443], [4.277, 2.885, 13.812], [2.571, 9.147, 23.519], [9.432, 7.97, 19.212], [0.646, 0.74, 17.534], [9.638, 4.156, 18.104], [7.938, 2.842, 17.674], [4.316, 6.742, 21.514], [6.062, 0.251, 19.869], [4.464, 0.471, 17.82], [4.314, 2.744, 23.091], [9.567, 6.706, 23.476], [0.817, 9.466, 21.706], [2.567, 3.892, 23.528], [1.341, 8.128, 17.635], [6.065, 1.451, 23.462], [2.691, 5.451, 16.229], [2.568, 10.581, 21.985], [0.81, 1.496, 21.506], [6.069, 10.582, 21.989], [4.313, 1.491, 21.505], [8.562, 2.228, 15.061], [9.569, 10.586, 21.992], [9.569, 9.149, 23.523], [0.241, 5.815, 17.628], [4.318, 9.464, 21.7], [7.818, 1.495, 21.509], [4.319, 7.998, 23.095], [0.61, 1.527, 19.396], [6.158, 4.206, 18.063], [0.815, 2.744, 23.096], [7.04, 1.83, 16.047], [6.062, 3.892, 23.518], [2.37, 3.618, 17.054], [7.873, 1.459, 19.315], [0.664, 6.952, 19.19], [7.82, 7.998, 23.096], [2.523, 0.559, 19.68], [6.066, 5.332, 21.995], [2.566, 5.333, 22.001], [4.456, 6.789, 19.417], [5.224, 6.394, 14.8], [0.818, 8.0, 23.101], [9.566, 1.453, 23.466], [2.577, 6.112, 19.737], [9.642, 5.46, 19.877], [3.972, 8.356, 18.205], [9.568, 5.336, 22.002], [7.821, 6.744, 21.514], [4.224, 7.0, 16.221], [9.495, 0.301, 19.879], [6.192, 2.736, 19.482], [7.818, 4.218, 21.708], [7.822, 9.467, 21.703], [4.008, 3.299, 18.293], [2.568, 6.705, 23.472], [9.466, 2.769, 19.567], [2.563, 1.45, 23.456], [0.817, 4.219, 21.714], [6.071, 6.702, 23.466], [5.844, 9.52, 18.104], [7.812, 4.975, 14.072], [4.313, 4.215, 21.703], [7.816, 2.746, 23.096], [9.565, 3.895, 23.528], [4.435, 1.68, 19.399], [2.804, 1.837, 16.052], [0.814, 6.747, 21.518], [2.451, 10.023, 17.555], [7.881, 5.391, 17.936], [2.809, 8.055, 15.004], [5.52, 0.715, 15.072], [6.318, 7.995, 19.317], [6.416, 7.877, 11.451], [8.3, 10.396, 14.002], [4.925, 5.832, 17.699], [1.312, 3.322, 18.753], [0.929, 6.781, 15.826], [7.564, 7.542, 13.293], [5.814, 8.472, 16.389], [3.897, 1.445, 14.638], [5.94, 3.52, 16.143], [0.041, 1.646, 15.503], [0.331, 3.515, 16.463], [3.317, 8.847, 13.461], [3.011, 10.504, 13.988], [5.75, 4.528, 14.026], [6.603, 9.116, 14.52], [1.802, 2.101, 11.201]]}, "notes_on_the_results": {"known_limit": "Where our DFT code holds a lanthanide's 4f shell in the core, it uses pslibrary's PAW files with an added f projector. That projector was set by agreement with VASP, so a repeat in VASP isn't wholly independent. "}, "run_times": ["melt and quench of 2 cells with the learned potential PET-MAD, 64 runs (165 atoms): 2,456 to 5,057 s each on 4 vCPUs (AMD EPYC, Intel Xeon).", "r²SCAN relaxation in our DFT code, 128 runs (165 atoms): 150 to 1,393 s each on 16 vCPUs (AMD EPYC, Intel Xeon).", "HSE06 single point in our DFT code, 3 runs (165 atoms): 461 to 1,679 s each on 16 vCPUs (AMD EPYC, Intel Xeon)."]}